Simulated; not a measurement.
{"formula": "LiPb2CeSe4", "space_group": "P2/m", "property": "Bader charges", "method": {"name": "r²SCAN+rVV10, with Bader's analysis of the density", "program": "our DFT code", "known_error": "In our tests on over 100 crystals, our DFT code's and VASP's mean charges of an element differed by 0.01 e in the median, and by about 0.3 e at most, in perchlorates, where our DFT code's match a calculation with all the electrons."}, "notes": ["Sites are numbered by element in the order of the structure's list, and are given only where an element's atoms differ by 0.05 e or more.", "A Bader charge is not an oxidation state: in a salt it's usually smaller, and in an alloy it also counts how the atoms share the space.", "Our own script averages the atoms' charges, and gives any maximum of the density on a bond between two like atoms of a non-metal or metalloid to those atoms.", "The remaining notes are on the crystal's structure and ground state.", "r²SCAN leaves the 4f electron of trivalent Ce at the Fermi level, which can make an insulator a metal. A partly filled 4f shell has several states in r²SCAN, and a calculation can end in one that is up to 0.1 eV per atom above the lowest.", "The ground state leaves out spin–orbit coupling, which may narrow or close its gap.", "r²SCAN+rVV10 can choose the wrong magnetic order, or give one to a crystal that really has none."], "caution": "The crystal's structure or ground state is in some doubt; see the notes after the results.", "values": {"mean_charges_e": {"Li": 0.91, "Pb": 0.96, "Ce": 1.77, "Se": -1.15}, "charges_of_unlike_sites_e": {"Pb1": 0.99, "Pb2": 0.93}, "mean_basin_volumes_Å3": {"Li": 4.4, "Pb": 25.4, "Ce": 21.2, "Se": 35.4}}, "structure": {"cell": {"a": 7.219, "b": 4.277, "c": 7.459, "beta": 108.84}, "sites": [["Li", "1a", 0, 0, 0], ["Pb", "1f", 0, 0.5, 0.5], ["Pb", "1g", 0.5, 0, 0.5], ["Ce", "1e", 0.5, 0.5, 0], ["Se", "2m", 0.2487, 0, 0.7658], ["Se", "2n", 0.2436, 0.5, 0.2345]], "relaxed_in": "r²SCAN+rVV10", "starting_structure": "a calculated one from the Alexandria database"}, "ground_state": {"method": "r²SCAN+rVV10", "program": "our DFT code", "energy_above_hull_meV_per_atom": null, "magnetic_order": "antiferromagnetic", "kind_of_order_is_decided_in_this_method": false}, "notes_on_the_results": {"notes": ["The remaining notes are on the crystal's structure and ground state.", "The magnetic order is undecided, since the lowest states are too close to rank with confidence.", "The gap depends on the order: in r²SCAN+rVV10 and on the same k-points, another state, with a net moment of 1.0 μB per formula unit, has a gap that is 0.09 eV narrower.", "Beside the open 4f shell of trivalent Ce, the gap in r²SCAN+rVV10 usually opens at the 4f levels, and one of this size was typically a third of HSE06's in our tests.", "The f electrons can settle in several states here, and a plain start needn't reach the lowest. So after a first relaxation and search of the magnetic orders, our DFT code searched for it, on coarse settings and with no symmetry imposed. The r²SCAN+rVV10 structure and order were then found again, starting from that search's orbitals. A lower state may still exist, as in a larger cell. The crystal isn't compared with competing phases, since their orbitals weren't searched in that way. The ground state wasn't run with spin–orbit coupling, since such a run can't be started from chosen orbitals here."]}, "run_times": {"this_property": ["Our DFT code, r²SCAN+rVV10 single point with Bader charges (16 atoms, 105 k-points, spin-polarised): 5.0 min on 4 vCPUs (Intel Xeon)."]}}